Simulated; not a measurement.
{"material": "bilayer CdCl(OH)", "family": "bilayers of layered halides, oxides and other crystals", "design": {"layer": "CdCl(OH)"}, "joint": "bilayer CdCl(OH)", "method": "Two layers in vacuum, at 0 K, with their atoms and lattice relaxed in r²SCAN+rVV10 (PAW, 500 eV, and 700 eV for the lattice). They are also pressed up to 1.2 Å closer and relaxed again, and the lower minimum is kept. Stiffnesses are those between the layers' centres of mass, with each plane of atoms free to move as a whole, and that for shear is the mean of two directions. The parted layers keep the joint's lattice. Where a crystal has two unlike gaps that alternate, only one is calculated. What is given for one layer is the bottom one's, and the top one may differ. A gap under 0.05 eV is given as 0. None is given unless r²SCAN+rVV10's runs agree in each atom's moment and in the direct gap at the zone's centre, and HSE06 keeps the atoms' spins. Nothing outside screens the layers' dipole, so a thick crystal's joint may differ. No other stacking, magnetic order or charge-density wave is sought. The band gaps weren't checked against measurements.", "check_against_measurements": {"summary": "The gap was compared with those of 43 bulk crystals (Crystallography Open Database), 36 of them with halogens outermost. On the 40 that gave a value it was 0.02 Å too wide on average, and 0.11 Å off in a change between two of them, against 1.0 Å for predicting none. Only three had gaps under 2 Å, which came out about 0.16 Å too narrow, and without them the error is 0.09 Å against 0.46. All but one had at most 8 atoms in a layer's cell, as only half of the list does. The comparison leaves out hydroxides, which are unchecked, and five layers with pnictogens outermost that had been compared earlier, one of which was 1.1 Å wider than its bulk crystal. The stiffnesses were compared with 13 crystals' each, nearly all from a bulk crystal's elastic constants or vibrations, which needn't be a bilayer's. A change in the shear stiffness was off by a factor of 2.3, against 2.7 for predicting none, and one in the normal stiffness by a factor of 2.6, which is no better than predicting none. Without that same pnictogen the factors are 1.5 and 1.9. The work of separation is unchecked.", "properties": {"gap between the layers": {"bar": "met", "least_change_taken_as_resolved": "0.35 Å"}}, "failed": {"normal stiffness": "an error in a change of 0.96 in the logarithm, against a bar of 0.25 and 0.88 for predicting no change"}}, "caution": "Some of these results are doubtful; see the notes after them.", "start": "The layers began as they lie in a measured crystal, of space group 186 (the Crystallography Open Database's entry 1520991; Cudennec et al., Journal of Solid State Chemistry 151, 308, 2000). Their gap began at 1.67 Å. Once relaxed, they were pressed 1.2 Å closer and relaxed again, which led to the same energy, within 0.002 J/m².", "spins": "The calculation has no spin polarisation.", "k_mesh": [17, 17], "values": {"normal_stiffness_GPa_per_nm": 50.0, "breathing_mode_per_cm": 34.4, "breathing_mode_share_of_rigid_motion": 1.0, "shear_stiffness_GPa_per_nm": 12.8, "shear_modes_per_cm": [17.4, 17.4], "gap_between_outermost_nuclei_angstrom": 1.94, "nearest_atoms": "H–Cl", "nearest_distance_angstrom": 2.86, "work_of_separation_J_per_m2": 0.239, "rigid_pull_angstrom_and_J_per_m2": [[-0.3595, 0.0509], [-0.1795, 0.0105], [0.0005, 0.0], [0.1805, 0.0073], [0.3605, 0.0241], [0.5405, 0.0452], [0.7205, 0.0674], [0.9005, 0.0888], [1.0805, 0.1083]], "one_layer_as_it_lies_in_the_joint": {"method": "HSE06 plus r²SCAN+rVV10's spin–orbit shift", "band_gap_eV": 3.35}, "bilayer": {"method": "HSE06 plus r²SCAN+rVV10's spin–orbit shift", "band_gap_eV": 0}}, "structure_before_relaxing": {"lattice_angstrom": [[3.665, 0.0, 0.0], [-1.8325, 3.174, 0.0], [0.0, 0.0, 22.68]], "symbols": ["Cd", "Cl", "O", "H", "Cd", "O", "Cl", "H"], "positions_angstrom": [[0.0, 2.116, 8.744], [1.832, 1.058, 7.06], [0.0, 0.0, 9.576], [0.0, 0.0, 10.505], [1.832, 1.058, 13.859], [0.0, 0.0, 14.691], [0.0, 2.116, 12.175], [0.0, 0.0, 15.62]], "layer": [0, 0, 0, 0, 1, 1, 1, 1]}, "structure": {"lattice_angstrom": [[3.6415, 0.0, 0.0], [-1.8207, 3.1536, 0.0], [0.0, 0.0, 25.92]], "symbols": ["Cd", "Cl", "O", "H", "Cd", "O", "Cl", "H"], "positions_angstrom": [[0.0, 2.102, 10.012], [1.821, 1.051, 8.463], [0.0, 0.0, 11.021], [0.0, 0.0, 11.983], [1.821, 1.051, 15.482], [0.0, 0.0, 16.499], [0.0, 2.102, 13.923], [0.0, 0.0, 17.462]], "layer": [0, 0, 0, 0, 1, 1, 1, 1]}, "notes_on_the_results": {"warnings": ["The layers are polar. In r²SCAN+rVV10 their own field steps the vacuum level by 4.19 eV across one layer, and by 6.53 eV across the bilayer. Such a field shifts the levels on one side against those on the other, and so can narrow a band gap far below that of a thick crystal.", "In r²SCAN+rVV10, with no spin–orbit coupling, the bilayer has no gap. With 0.1 eV of smearing some electrons can then cross from one layer to the other. The joint's energies include that, which depends on the functional's gap."]}, "run_times": ["r²SCAN+rVV10 relaxation of the lattice in the DFT code, 2 runs (8 atoms): 48 to 55 s each on 16 vCPUs (AMD EPYC).", "r²SCAN+rVV10 relaxation, with the dipole correction, 3 runs (4 to 8 atoms): 15 to 35 s each on 8 vCPUs (AMD EPYC, Intel Xeon).", "r²SCAN+rVV10 single points, with the dipole correction, 6 runs (8 atoms): 38 to 854 s each on 8 vCPUs (AMD EPYC, Intel Xeon).", "r²SCAN+rVV10, also with spin–orbit coupling, and HSE06 band edges, 2 runs (4 to 8 atoms): 27 to 60 s each on 16 vCPUs (AMD EPYC, Intel Xeon)."]}